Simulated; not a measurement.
{"formula": "Sc3Hf3FeTe2", "space_group": "Amm2", "property": "Bader charges", "method": {"name": "r²SCAN, with Bader's analysis of the density", "program": "our DFT code", "known_error": "In our tests on over 100 crystals, our DFT code's and VASP's mean charges of an element differed by 0.01 e in the median, and by about 0.3 e at most, in perchlorates, where our DFT code's match a calculation with all the electrons."}, "notes": ["A Bader charge is not an oxidation state: in a salt it's usually smaller, and in an alloy it also counts how the atoms share the space.", "Our own script averages the atoms' charges, and gives any maximum of the density on a bond between two like atoms of a non-metal or metalloid to those atoms.", "Electrons between the atoms, as in an electride, count as an atom's unless the density has a maximum there.", "The values leave out spin–orbit coupling.", "The remaining notes are on the crystal's structure and ground state.", "r²SCAN can give a metal moments that are too large, or that the real one lacks, and can choose the wrong order."], "caution": "The crystal's structure or ground state is in some doubt; see the notes after the results.", "values": {"mean_charges_e": {"Sc": 1.34, "Hf": 0.59, "Fe": -2.32, "Te": -1.73}, "mean_basin_volumes_Å3": {"Sc": 12.8, "Hf": 20.8, "Fe": 23.5, "Te": 33.4}}, "structure": {"cell": {"a": 3.684, "b": 13.522, "c": 7.676}, "sites": [["Sc", "2a", 0, 0, 0], ["Sc", "4d", 0, 0.1979, 0.4075], ["Hf", "2b", 0.5, 0, 0.3723], ["Hf", "4e", 0.5, 0.1183, 0.7189], ["Fe", "2a", 0, 0, 0.6197], ["Te", "4e", 0.5, 0.1663, 0.1046]], "relaxed_in": "r²SCAN", "starting_structure": "a calculated one from the Open Quantum Materials Database"}, "ground_state": {"method": "r²SCAN", "program": "our DFT code", "energy_above_hull_meV_per_atom": 69, "magnetic_order": "ferromagnetic", "kind_of_order_is_decided_in_this_method": false}, "notes_on_the_results": {"notes": ["The remaining notes are on the crystal's structure and ground state.", "The crystal's relaxation began in space group P-62m with 9 atoms in the primitive cell, and didn't keep that symmetry.", "The magnetic order is undecided, since the lowest states are too close to rank with confidence."]}, "run_times": {"this_property": ["Our DFT code, r²SCAN single point with Bader charges (18 atoms, 312 k-points, spin-polarised): 5.2 min on 16 vCPUs (AMD EPYC)."]}}